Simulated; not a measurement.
{"formula": "CaMo3(BO3)4", "space_group": "C2", "property": "magnetic ordering temperature, exchange couplings and magnons", "method": {"name": "r²SCAN+U (U = 2.7 eV on Mo) fit to collinear orders' energies, with a classical Monte Carlo", "program": "The DFT code and UppASD 6.0.2", "known_error": "On oxides and fluorides with a U it was mostly too low, and came within a quarter of the measured ordering temperature for 7 of 9 in our first test but only 1 of 11 in a second, where it gave 0.1 to 2 times the measured one, and it was far too high for a ferromagnetic iodide."}, "notes": ["These values belong to the calculated collinear order, which may well not be the real one, and another order would have others.", "The couplings are from the energies of collinear orders, with the relaxed crystal held. 22 runs were made, in cells of up to 80 atoms. The k-meshes have 24 to 45 points.", "The model leaves out anisotropy, which can hold a collinear order against a small gain.", "The Curie–Weiss temperature is much rougher than an ordering temperature, and can have the wrong sign where couplings compete.", "A coupling's neighbours are the number of such pairs that an atom of its first site has, on average.", "With a U the couplings and magnons may still be too strong. Classical spins order too low, which can hide that in the temperature.", "An element's sites are numbered as they come in the structure.", "The remaining notes are on the crystal's structure and ground state.", "The gap in r²SCAN+U may be too narrow, but a U on Mo or W can also open a gap in a crystal that is really a metal.", "r²SCAN+U can choose the wrong magnetic order, or give one to a crystal that really has none.", "With a U, an order of the d orbitals can distort a crystal far more than it really does."], "caution": "Some of these results are doubtful; see the notes after them.", "values": {"curie_temperature_K": null, "mean_field_temperature_K": null, "curie_weiss_temperature_K": 11, "model_keeps_the_order": false, "magnon_bandwidth_meV": null, "mean_spins_with_what_they_induce_μB": {"Mo1": 2.0, "Mo2": 3.0}, "chief_couplings": [{"pair": "Mo1–Mo2", "distance_Å": 3.3, "neighbours": 2, "J_meV": 0.02}, {"pair": "Mo1–Mo2", "distance_Å": 4.54, "neighbours": 2, "J_meV": 1.68}, {"pair": "Mo1–Mo2", "distance_Å": 4.96, "neighbours": 2, "J_meV": 0.47}, {"pair": "Mo1–Mo2", "distance_Å": 4.98, "neighbours": 2, "J_meV": 0.32}, {"pair": "Mo1–Mo2", "distance_Å": 5.66, "neighbours": 2, "J_meV": 0.05}, {"pair": "Mo1–Mo2", "distance_Å": 6.44, "neighbours": 2, "J_meV": 0.04}, {"pair": "Mo2–Mo2", "distance_Å": 3.32, "neighbours": 1, "J_meV": -3.46}, {"pair": "Mo2–Mo2", "distance_Å": 4.51, "neighbours": 1, "J_meV": 0.08}, {"pair": "Mo2–Mo2", "distance_Å": 4.93, "neighbours": 2, "J_meV": 0.39}, {"pair": "Mo2–Mo2", "distance_Å": 5.67, "neighbours": 1, "J_meV": 0.05}, {"pair": "Mo2–Mo2", "distance_Å": 6.21, "neighbours": 2, "J_meV": 0.53}, {"pair": "Mo2–Mo2", "distance_Å": 6.21, "neighbours": 2, "J_meV": 0.36}, {"pair": "Mo2–Mo2", "distance_Å": 6.26, "neighbours": 2, "J_meV": 0.36}, {"pair": "Mo2–Mo2", "distance_Å": 6.47, "neighbours": 1, "J_meV": -0.16}, {"pair": "Mo1–Mo1", "distance_Å": 6.21, "neighbours": 4, "J_meV": 0.21}, {"pair": "Mo1–Mo1", "distance_Å": 6.26, "neighbours": 2, "J_meV": 0.38}]}, "structure": {"cell": {"a": 7.74, "b": 9.726, "c": 6.263, "beta": 111.65}, "sites": [["Ca", "2a", 0, 0, 0], ["Mo", "2a", 0, 0.4427, 0], ["Mo", "4c", 0.2261, 0.7698, 0.5499], ["B", "2b", 0, 0.0484, 0.5], ["B", "2b", 0, 0.4953, 0.5], ["B", "4c", 0.2204, 0.7223, 0.0563], ["O", "2b", 0, 0.6349, 0.5], ["O", "2b", 0, 0.906, 0.5], ["O", "4c", 0.0638, 0.4243, 0.3539], ["O", "4c", 0.0752, 0.1126, 0.3608], ["O", "4c", 0.1677, 0.7992, 0.1999], ["O", "4c", 0.1959, 0.5826, 0.0224], ["O", "4c", 0.1965, 0.2905, 0.08]], "relaxed_in": "r²SCAN+U (U = 2.7 eV on Mo)", "starting_structure": "a calculated one from the Alexandria database"}, "ground_state": {"method": "r²SCAN+U", "program": "dft", "energy_above_hull_meV_per_atom": 58, "magnetic_order": "ferromagnetic"}, "notes_on_the_results": {"notes": ["They are fitted to E = −Σ J e·e over pairs of unit vectors, so a positive J favours parallel spins. There are 16 couplings, out to 6.5 Å, which take in those of longer bonds. The fit misses the energies by 0.02 meV per spin, where those energies span 5.2 meV per spin. One of the orders lies 0.50 meV per spin below the calculated order.", "All of one atom's couplings add up to: Mo1 +6.78, Mo2 +2.37 meV.", "Cooled in UppASD, the model ends in a spiral with a period of about 6.2 Å, 0.86 meV per spin below this order. That gain is 30.8% of the cooled state's energy. In that state the Mo2–Mo2 pairs at 3.32 Å that are parallel in this order have a mean cosine of −0.73, and the Mo2–Mo2 pairs at 4.93 Å that are parallel in this order have a mean cosine of −0.24.", "In a classical Monte Carlo (UppASD) the cooled state orders at 10 K, against 22 K in mean field. Since that state isn't the collinear order that was calculated, neither of its temperatures is given as a value.", "With the same couplings, quantum spins that all had one S would have mean-field and Curie–Weiss temperatures (S + 1)/S times as large as these classical ones. But the model's moments differ in size, and if the real spins do too, no such factor holds.", "The remaining notes are on the crystal's structure and ground state.", "The crystal's relaxation began in space group R32 with 20 atoms in the primitive cell, and didn't keep that symmetry.", "A U works against bonds between atoms of Mo or W, and favours moments in their place: in our tests with r²SCAN, it removed the pairs of MoO₂'s measured structure, and took the real La₂Mo₂O₇ from 9 to 67 meV per atom above the hull. Here such atoms have moments and lie near enough to bond, so those moments, the structure and any gap may be false, and the crystal may seem more stable than it is."]}, "run_times": {"this_property": ["r²SCAN+U single point, 22 runs (spin-polarised): from 31 s (40 atoms, 45 k-points) to 2.8 min (80 atoms, 24 k-points) on 16 vCPUs (AMD EPYC), summing to 31 min.", "UppASD, classical Heisenberg Monte Carlo temperature scan with the model's ground state (6 spins and 54 couplings per cell, supercells of some thousands of spins): 78 s on 16 vCPUs (AMD EPYC).", "Together these used 8.5 vCPU-hours."]}}